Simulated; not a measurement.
{"formula": "Ca4Hf4O11", "space_group": "Pm", "property": "electronic permittivity and Born charges", "method": {"name": "HSE06 perturbation theory, with the ions held, on the structure from r²SCAN", "program": "dft", "known_error": "In our tests of HSE06 on 19 crystals without moments, the electronic permittivity was typically 2% from the measured one, and at worst 35% too low."}, "notes": ["The indices and the reflectance, at normal incidence, hold well below the gap and above the vibrations, and the polarisability is by Clausius and Mossotti's relation. A single permittivity is a mean over directions, and the single index and the reflectance follow from the mean electronic permittivity. The principal indices are listed lowest first, and the birefringence is their spread.", "Tensors have x along a and y in the plane of a and b, and a Born tensor is that of the atom at its site's listed position, with a row for each direction of the field. An element's sites are numbered in the structure's order.", "The structure's stability wasn't tested in HSE06.", "The values leave out spin–orbit coupling."], "caution": "Some of these results are doubtful; see the notes after them.", "values": {"electronic_permittivity": 4.71, "refractive_index": 2.17, "principal_refractive_indices": [2.142, 2.18, 2.187], "birefringence": 0.045, "reflectance_below_the_gap": 0.136, "electronic_polarisability_Å3_per_formula_unit": 33.6, "electronic_permittivity_tensor": [[4.67, 0, -0.08], [0, 4.78, 0], [-0.08, 0, 4.67]], "born_charges_e": [{"site": "Ca1", "mean": 2.47, "tensor": [[2.61, 0, 0.18], [0, 2.53, 0], [0.16, 0, 2.26]]}, {"site": "Ca2", "mean": 2.46, "tensor": [[2.31, 0, -0.07], [0, 2.54, 0], [-0.2, 0, 2.55]]}, {"site": "Ca3", "mean": 2.41, "tensor": [[2.15, 0, -0.11], [0, 2.09, 0], [-0.19, 0, 2.98]]}, {"site": "Ca4", "mean": 2.28, "tensor": [[2.73, 0, 0.24], [0, 2.07, 0], [0.12, 0, 2.04]]}, {"site": "Hf1", "mean": 4.84, "tensor": [[4.89, 0.58, 0.28], [-0.36, 4.74, -0.42], [-0.31, 0.02, 4.89]]}, {"site": "Hf2", "mean": 5.78, "tensor": [[5.91, -0.41, -0.48], [0.48, 5.41, -0.22], [0.34, -0.1, 6.01]]}, {"site": "O1", "mean": -3.34, "tensor": [[-2.25, 0, 0.01], [0, -5.8, 0], [0.2, 0, -1.96]]}, {"site": "O2", "mean": -2.78, "tensor": [[-2.1, 0, 0.02], [0, -4.32, 0], [-0.16, 0, -1.92]]}, {"site": "O3", "mean": -2.74, "tensor": [[-2.19, 0, -0.05], [0, -3.9, 0], [-0.04, 0, -2.13]]}, {"site": "O4", "mean": -2.73, "tensor": [[-3.05, -0.27, 1.31], [-0.09, -2.03, 0], [1.26, 0.1, -3.11]]}, {"site": "O5", "mean": -2.72, "tensor": [[-2.89, -0.24, -1.26], [0.05, -2.01, -0.16], [-1.24, -0.49, -3.26]]}, {"site": "O6", "mean": -2.76, "tensor": [[-3.1, 0.26, -1.31], [0.05, -1.9, -0.12], [-1.43, 0.18, -3.3]]}, {"site": "O7", "mean": -2.78, "tensor": [[-3.38, 0.26, 1.36], [-0.05, -1.82, -0.07], [1.43, -0.32, -3.14]]}]}, "structure": {"cell": {"a": 5.575, "b": 7.962, "c": 5.728, "beta": 89.97}, "sites": [["Ca", "1a", 0, 0, 0], ["Ca", "1a", 0.4799, 0, 0.4953], ["Ca", "1b", 0.4967, 0.5, 0.5778], ["Ca", "1b", 0.9656, 0.5, 0.0968], ["Hf", "2c", 0.4896, 0.2503, 0.0442], ["Hf", "2c", 0.989, 0.2503, 0.547], ["O", "1a", 0.5932, 0, 0.0866], ["O", "1a", 0.8892, 0, 0.5868], ["O", "1b", 0.0859, 0.5, 0.5077], ["O", "2c", 0.1902, 0.1968, 0.2475], ["O", "2c", 0.293, 0.1988, 0.7482], ["O", "2c", 0.69, 0.2998, 0.344], ["O", "2c", 0.789, 0.3025, 0.8454]], "relaxed_in": "r²SCAN", "starting_structure": "a calculated one from the Open Quantum Materials Database"}, "ground_state": {"method": "r²SCAN", "program": "dft", "energy_above_hull_meV_per_atom": 68, "magnetic_order": "none"}, "notes_on_the_results": {"notes": ["Where the gap without exact exchange is narrow or closed, as it is here, HSE06's electronic permittivity can be far off.", "The remaining notes are on the crystal's structure and ground state.", "At its size, the gap in r²SCAN is typically 20 to 40% too narrow, by our tests, and can be under half the real one."]}, "run_times": {"this_property": ["HSE06 single point (19 atoms, 36 k-points): 37 s on 16 vCPUs (Intel Xeon).", "HSE06 DFPT permittivity and Born charges with their ground state (19 atoms, 36 k-points, further k-points of its own for the field's response): 3.3 min on 32 vCPUs (AMD EPYC).", "Together these used 1.9 vCPU-hours."]}}